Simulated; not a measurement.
{"formula": "KMgCl2F", "space_group": "P4/mmm", "property": "band gap", "method": {"name": "HSE06, without phonons or spin–orbit coupling, but for the values that name the coupling", "program": "dft"}, "structure": {"cell": {"a": 5.115, "c": 3.862}, "sites": [["K", "1a", 0, 0, 0], ["Mg", "1d", 0.5, 0.5, 0.5], ["Cl", "2e", 0, 0.5, 0.5], ["F", "1c", 0.5, 0.5, 0]], "relaxed_in": "r²SCAN", "starting_structure": "a calculated one from the Alexandria database"}, "values": {"band_gap_eV": 6.75, "gap_type": "indirect", "valence_top_at": "A", "conduction_bottom_at": "Γ", "least_direct_gap_eV": 6.83, "least_direct_gap_at": "Γ", "band_gap_with_spin_orbit_eV": 6.74}, "ground_state": {"method": "r²SCAN", "program": "dft", "energy_above_hull_meV_per_atom": 47, "band_gap_eV": 6.15, "magnetic_order": "none"}, "notes_on_the_results": {"notes": ["The gap with spin–orbit coupling is HSE06's, less the 0.01 eV that the coupling takes from the gap in r²SCAN on this structure."], "on_the_method": {"known_error": "In our tests on 19 halides to which it gave over 6 eV, HSE06 was 2 eV narrower than the measured gap on average."}}, "run_times": {"this_property": ["HSE06 single point with band energies (5 atoms, 54 k-points, bands at 2 k-points): 9 s on 16 vCPUs (Intel Xeon).", "r²SCAN+SOC single point with band energies (5 atoms, 96 k-points, with a search for the band edges over many further k-points): 6 s on 16 vCPUs (Intel Xeon).", "Together these used 4.0 vCPU-minutes.", "Of these, the runs added for a study of the band edges with spin–orbit coupling (methods run: r²SCAN+SOC) used 96 vCPU-seconds.", "A calculation may also rest on runs that weren't added for it."]}}